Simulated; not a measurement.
{"formula": "Pd(IO3)2", "space_group": "Pbca", "property": "relaxed structure and ground state", "method": {"name": "r²SCAN+D3", "program": "dft", "in_general": "The crystal is relaxed with density functional theory in a plane-wave PAW code, using r²SCAN+D3, with spin. That is r²SCAN, a meta-GGA functional, with the D3(BJ) correction for dispersion forces. DFT starts from a learned potential's guess (PET-MAD or PET-OMat) where that lies near the starting structure, and from the starting structure too where the guess goes far. A few collinear magnetic orders are tried wherever a moment survives, and the relaxation keeps the starting symmetry unless such an order lowers it. All this is at 0 K, for perfectly ordered crystals, without zero-point energy, spin–orbit coupling or a Hubbard U. D3 adds an attraction between pairs of atoms, whose strength goes by their elements and their numbers of neighbours. It is used with Becke–Johnson damping and without its three-body term. D4 has one, but its pair terms differ too, since they depend on charges and have other fitted numbers. In the binding between layers, chains or molecules, that difference outweighed the triples in about half of 38 crystals that we compared. For some elements the pairs' strength can change abruptly with the number of neighbours, which put steps of up to 75 meV per atom in the energies of their measured crystals as we scaled the cells. Such steps turned up with Cr, Mn, Fe, Co, Ni, Ge, Mo, Tc, Ru, Pd, In, Sn, W, Re, Tl and Pb, though seldom with some of them."}, "notes": ["The dispersion term of r²SCAN+D3 can change abruptly with an atom's number of neighbours. As we scaled measured crystals' cells, this put steps of up to 2 meV per atom in the energies of some with Pd. We didn't check this crystal or its elements' references for such a step. One could make its cell and energy wrong."], "values": {"volume_Å3_per_atom": 14.64, "density_g_per_cm3": 5.75, "formation_energy_eV_per_atom": -0.322, "band_gap_eV": 1.39, "least_direct_gap_eV": 1.54, "magnetic_order": "none"}, "structure": {"cell": {"a": 5.889, "b": 6.005, "c": 14.904}, "sites": [["Pd", "4a", 0, 0, 0], ["I", "8c", 0.0378, 0.0802, 0.3487], ["O", "8c", 0.1157, 0.6757, 0.6052], ["O", "8c", 0.1859, -0.0082, 0.4498], ["O", "8c", 0.2422, 0.7236, 0.286]], "relaxed_in": "r²SCAN+D3", "starting_structure": "a measured one from the Crystallography Open Database", "before_relaxation": {"space_group": "Pbca", "cell": {"a": 5.839, "b": 6.037, "c": 15.071}, "sites": [["Pd", "4a", 0, 0, 0], ["I", "8c", 0.0369, 0.0905, 0.3486], ["O", "8c", 0.1213, 0.6716, 0.6045], ["O", "8c", 0.1838, 0.0044, 0.448], ["O", "8c", 0.2449, 0.7341, 0.2859]]}}, "measured": ["Measured at an unlisted temperature: a = 5.839 Å, b = 6.037 Å and c = 15.071 Å (Sun et al., Inorganic Chemistry, 2010; COD 4316838). The relaxed volume is 0.8% smaller. In the measured cell, the relaxed fractional coordinates put every atom within 0.09 Å of its measured place."], "notes_on_the_results": {"notes": ["Relaxed Pd(IO₃)₂: space group Pbca, 36 atoms in the primitive cell, 14.64 Å³ per atom, 5.75 g/cm³", "Neighbours: Pd has 4 O (2 at 2.00 and 2 at 2.01 Å) [PdO₄ square]. I has 3 O (2 at 1.82 and 1 at 1.85 Å) [IO₃ trigonal pyramid]. O1 has 1 I at 1.85 Å and 1 Pd at 2.01 Å (I–O–Pd 123°). O2 has 1 I at 1.82 Å and 1 Pd at 2.00 Å (I–O–Pd 138°). O3 has 1 I at 1.82 Å.", "The strongest bonds, judged by their lengths, form layers, and the shortest contact between those is I–O at 2.74 Å.", "Formation energy: −0.322 eV per atom, from fcc Pd (space group Fm-3m, ferromagnetic in r²SCAN+D3, unlike the real metal; the moments lower it by about 10 meV per atom), solid I₂ (space group Cmce) and O₂ molecules.", "Magnetism: no moments survive from a start with parallel spins.", "Band gap (r²SCAN+D3): 1.39 eV, indirect, from the zone-boundary point k = (0.5, 0.5, 0.5) to a point near k = (0, 0.25, 0). The least direct gap is 1.54 eV, at a point near k = (0, 0.18, 0). Here k is in the reciprocal axes of the conventional cell."]}, "run_times": {"this_calculation": ["The learned potential PET-MAD, first guess at the structure, which DFT may not use (36 atoms): 17 s on 4 vCPUs (Intel Xeon).", "r²SCAN+D3 single point (36 atoms, 18 k-points, spin-polarised): 54 s on 4 vCPUs (AMD EPYC).", "r²SCAN+D3 relaxation, 2 runs (36 atoms): 14 s (80 k-points, 2 steps) and 51 s (18 k-points, 11 steps) on 16 vCPUs (AMD EPYC).", "r²SCAN+D3 single point with band energies, 2 runs (36 atoms, 18 k-points): 14 s (bands at 50 k-points) and 33 s (bands at 30 k-points) on 16 vCPUs.", "s-dftd3, D3 dispersion energies at several volumes (36 atoms): 1 s on 4 vCPUs (AMD EPYC).", "Together these used 35 vCPU-minutes."]}}